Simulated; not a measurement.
{"formula": "Bi6Cr5Se16", "space_group": "P-1", "property": "magnetic ground state among collinear orders", "method": {"name": "r²SCAN", "program": "dft", "known_error": "On metals of V to Ni other than oxides and halides in our tests, it told rightly whether a magnet has a net moment or is an antiferromagnet in 82 of 96, made strong magnets' net moments 14% too large on average, and gave moments to 13 of 22 that have no magnetic order. Its competing phases and elements may have used any of our builds. Put on one zero, their energies agreed within 0.13 meV per atom in nine of ten, but about one magnetic run in fifty ended in another state."}, "notes": ["The moments are spins alone, and a site's is that within a sphere whose radius is about 0.4 of its atom's shortest bond.", "A label such as Bi1 counts that element's sites, in the structure's order.", "The values with spin–orbit coupling rest on a further run, with no atom moved and the spins started along c. All the others leave it out.", "The polarisation is averaged over about 0.1 eV.", "Moments that are too large can reverse the polarisation's sign, as they do in iron.", "In our tests r²SCAN made most magnetic metals' net moments too large, a few by over half. A weak moment can be several times too large, and even a large one may not be real.", "Without a U, r²SCAN can turn an insulating sulfide or selenide with moments into a metal, as r²SCAN did GaV₄S₈ in our tests, though most such metals had no gap in HSE06 either."], "caution": "Some of these results are doubtful; see the notes after them.", "values": {"magnetic_order": "ferromagnetic", "kind_of_order_is_decided_in_this_method": false, "net_moment_μB_per_formula_unit": 15.2, "magnetisation_T": 0.26, "site_moments_μB": {"Bi1": 0.03, "Cr3": 2.9, "Cr2": 2.89, "Cr1": 2.89, "Se1": -0.09, "Se5": -0.09, "Se3": -0.09, "Se6": -0.08, "Se8": -0.09}, "spin_polarisation_at_fermi_level_percent": 16, "with_spin_orbit": {"sizes_of_spin_moments_μB": {"Cr": 2.89}, "net_spin_moment_μB_per_formula_unit": 14.98}, "without_it_on_the_same_k_points": {"sizes_of_spin_moments_μB": {"Cr": 2.89}, "net_spin_moment_μB_per_formula_unit": 15.08}, "list_of_orders": [{"order": "parallel spins", "energy_meV_per_magnetic_atom": 0}, {"order": "spins opposed in none of the Cr–Cr pairs at 3.64 Å, none at 3.67 Å and all at 11.65 Å", "energy_meV_per_magnetic_atom": 0.7}, {"order": "spins opposed in 4/7 of the Cr–Cr pairs at 3.64 Å, none at 3.67 Å and none at 11.65 Å", "energy_meV_per_magnetic_atom": 11.5}, {"order": "spins opposed in 36% of the Cr–Cr pairs at 3.64 Å, 31% at 3.67 Å and none at 11.65 Å", "energy_meV_per_magnetic_atom": 11.5}]}, "structure": {"cell": {"a": 6.34, "b": 9.642, "c": 11.638, "alpha": 83.03, "beta": 84.43, "gamma": 71.78}, "sites": [["Bi", "2i", 0.0639, 0.1367, 0.3172], ["Bi", "2i", 0.3027, 0.1759, 0.6435], ["Bi", "2i", 0.3437, 0.4981, 0.3486], ["Cr", "1a", 0, 0, 0], ["Cr", "2i", 0.1986, 0.6011, 0.999], ["Cr", "2i", 0.3964, 0.2027, 0.0001], ["Se", "2i", 0.0829, 0.2161, 0.8796], ["Se", "2i", 0.1038, 0.8332, 0.4142], ["Se", "2i", 0.1227, 0.38, 0.1236], ["Se", "2i", 0.2437, 0.4831, 0.6009], ["Se", "2i", 0.2771, 0.8158, 0.8818], ["Se", "2i", 0.3144, 0.9915, 0.1237], ["Se", "2i", 0.4441, 0.1742, 0.3969], ["Se", "2i", 0.483, 0.4168, 0.8823]], "relaxed_in": "r²SCAN", "starting_structure": "a calculated one from the Alexandria database"}, "ground_state": {"method": "r²SCAN", "program": "dft", "energy_above_hull_meV_per_atom": 43}, "notes_on_the_results": {"notes": ["By their coarse meshes of k-points, the list's energies can be several meV off.", "The crystal's relaxation began in space group Cm with 27 atoms in the primitive cell, and didn't keep that symmetry.", "The magnetic order is undecided, since an order that lay near or below parallel spins in rougher runs has no final run on this structure. The values are for the lowest that has one.", "This is the lowest state found from 32 collinear starts. The list's distances and energies, per Cr, are from rougher runs with fewer k-points, on one structure from earlier in the search, far from the final one. With the two compared states relaxed and with the full k-points, the best other state of short period lies 10.6 meV per Cr higher. An order that turns over less often, as with two layers up and two down, or unevenly, as with one spin in four, lies closer to parallel spins, at +5.9 meV per Cr with the full k-points, but isn't counted as the best other state. The list leaves out further states, from +13.2 up.", "Parallel spins gain 11.1 meV per Cr by a distortion that changes the crystal's symmetry, to which an opposed order led.", "Another order, which lay 0.7 meV per Cr above parallel spins in the rougher runs, has no final run on this state's structure. So their lead may be smaller."]}}